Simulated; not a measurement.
{"series": "Ions by the loss of I from CIX3, in the gas", "what_changes": "the ligand X", "about": "These values are gathered from the members' own records, and the series may have further members that aren't given here. A pair of members is compared in the methods that have both. The methods disagree on it if two put it in opposite orders, each by more than any stated margin, and it's otherwise too close to tell if one is within that margin. Signs are counted likewise. A percentage is null where the mean size is within the margin. Agreement between methods doesn't show that they're right.", "quantities": [{"quantity": "the threshold at 0 K of dissociative attachment, with the electron on what is lost, in eV", "methods_and_checks": ["A threshold is the least energy that an electron has to bring for the parts at rest, with no barrier or resonance calculated, and a negative one means that the step gives out energy. Single points in PySCF, in a triple-zeta basis with diffuse functions (quadruple zeta for CCSD(T)), on ωB97X-D3(BJ) structures, with a shared spin–orbit shift and, unless the value is vertical, zero-point energy. A member may never have been made. Each ion has the lowest form that any start reached. Other isomers weren't searched for, and may lie lower. Thresholds of attachment aren't checked against measurements."], "members": [{"member": "e⁻ + CH3I → CH3 + I⁻ (X = H)", "ωB97M-V": -0.61, "PBE0-D3(BJ)": -0.6, "r²SCAN-D4": -0.79, "B2GP-PLYP-D3(BJ)": -0.64, "CCSD(T)": -0.63}, {"member": "e⁻ + CF3I → CF3 + I⁻ (X = F)", "ωB97M-V": -0.66, "PBE0-D3(BJ)": -0.75, "r²SCAN-D4": -0.82, "B2GP-PLYP-D3(BJ)": -0.75, "CCSD(T)": -0.7}, {"member": "e⁻ + CCl3I → CCl3 + I⁻ (X = Cl)", "ωB97M-V": -1.37, "PBE0-D3(BJ)": -1.46, "r²SCAN-D4": -1.59, "B2GP-PLYP-D3(BJ)": -1.31, "CCSD(T)": -1.31}, {"member": "e⁻ + CBr3I → CBr3 + I⁻ (X = Br)", "ωB97M-V": -1.32, "PBE0-D3(BJ)": -1.41, "r²SCAN-D4": -1.56, "B2GP-PLYP-D3(BJ)": -1.23, "CCSD(T)": -1.29}], "agreement": {"margin": 0.05, "all methods": {"on_each_member's_sign": {"agree": 4, "disagree": 0}, "on_each_pair's_order": {"agree": 4, "disagree": 0, "too_close_to_tell": 2}}, "PBE0-D3(BJ) against ωB97M-V": {"on_each_member's_sign": {"agree": 4, "disagree": 0}, "on_each_pair's_order": {"agree": 4, "disagree": 0, "too_close_to_tell": 2}, "mean_difference": -0.065, "mean_absolute_difference_as_percent_of_the_mean_size": 7.1, "mean_absolute_difference_in_changes_between_members_as_percent_of_their_mean_size": 10.2}, "r²SCAN-D4 against ωB97M-V": {"on_each_member's_sign": {"agree": 4, "disagree": 0}, "on_each_pair's_order": {"agree": 4, "disagree": 0, "too_close_to_tell": 2}, "mean_difference": -0.2, "mean_absolute_difference_as_percent_of_the_mean_size": 20.2, "mean_absolute_difference_in_changes_between_members_as_percent_of_their_mean_size": 9.5}, "B2GP-PLYP-D3(BJ) against ωB97M-V": {"on_each_member's_sign": {"agree": 4, "disagree": 0}, "on_each_pair's_order": {"agree": 4, "disagree": 0, "too_close_to_tell": 2}, "mean_difference": 0.0075, "mean_absolute_difference_as_percent_of_the_mean_size": 6.8, "mean_absolute_difference_in_changes_between_members_as_percent_of_their_mean_size": 21.4}, "CCSD(T) against ωB97M-V": {"on_each_member's_sign": {"agree": 4, "disagree": 0}, "on_each_pair's_order": {"agree": 4, "disagree": 0, "too_close_to_tell": 2}, "mean_difference": 0.0075, "mean_absolute_difference_as_percent_of_the_mean_size": 3.8, "mean_absolute_difference_in_changes_between_members_as_percent_of_their_mean_size": 11.9}}}, {"quantity": "the threshold at 0 K of dissociative ionisation, in eV", "methods_and_checks": ["A threshold is the least energy that an electron has to bring for the parts at rest, with no barrier or resonance calculated, and a negative one means that the step gives out energy. Single points in PySCF, in a triple-zeta basis with diffuse functions (quadruple zeta for CCSD(T)), on ωB97X-D3(BJ) structures, with a shared spin–orbit shift and, unless the value is vertical, zero-point energy. A member may never have been made. Each ion has the lowest form that any start reached. Other isomers weren't searched for, and may lie lower. The check that follows covers only the members that are marked as within it. On 16 measured thresholds of dissociative ionisation (of halomethanes, three hydrides and three carbonyls), ωB97M-V is off by a mean of 0.25 eV (2.1%), which passes the limit of 3% that was set beforehand, as do its trends."], "members": [{"member": "e⁻ + CH3I → CH3⁺ + I + 2 e⁻ (X = H)", "note": "It's within the check.", "ωB97M-V": 12.05, "PBE0-D3(BJ)": 12.36, "r²SCAN-D4": 12.37, "B2GP-PLYP-D3(BJ)": 12.05, "CCSD(T)": 12.12}, {"member": "e⁻ + CF3I → CF3⁺ + I + 2 e⁻ (X = F)", "note": "It's within the check.", "ωB97M-V": 11.18, "PBE0-D3(BJ)": 11.3, "r²SCAN-D4": 11.3, "B2GP-PLYP-D3(BJ)": 11.24, "CCSD(T)": 11.28}, {"member": "e⁻ + CBr3I → CBr3⁺ + I + 2 e⁻ (X = Br)", "note": "It's within the check.", "ωB97M-V": 9.39, "PBE0-D3(BJ)": 9.38, "r²SCAN-D4": 9.23, "B2GP-PLYP-D3(BJ)": 9.43, "CCSD(T)": 9.48}], "agreement": {"margin": 0.05, "all methods": {"on_each_member's_sign": {"agree": 3, "disagree": 0}, "on_each_pair's_order": {"agree": 3, "disagree": 0}}, "PBE0-D3(BJ) against ωB97M-V": {"on_each_member's_sign": {"agree": 3, "disagree": 0}, "on_each_pair's_order": {"agree": 3, "disagree": 0}, "mean_difference": 0.14, "mean_absolute_difference_as_percent_of_the_mean_size": 1.3, "mean_absolute_difference_in_changes_between_members_as_percent_of_their_mean_size": 12.0}, "r²SCAN-D4 against ωB97M-V": {"on_each_member's_sign": {"agree": 3, "disagree": 0}, "on_each_pair's_order": {"agree": 3, "disagree": 0}, "mean_difference": 0.0933, "mean_absolute_difference_as_percent_of_the_mean_size": 1.8, "mean_absolute_difference_in_changes_between_members_as_percent_of_their_mean_size": 18.0}, "B2GP-PLYP-D3(BJ) against ωB97M-V": {"on_each_member's_sign": {"agree": 3, "disagree": 0}, "on_each_pair's_order": {"agree": 3, "disagree": 0}, "mean_difference": 0.0333, "mean_absolute_difference_as_percent_of_the_mean_size": 0.3, "mean_absolute_difference_in_changes_between_members_as_percent_of_their_mean_size": 2.3}, "CCSD(T) against ωB97M-V": {"on_each_member's_sign": {"agree": 3, "disagree": 0}, "on_each_pair's_order": {"agree": 3, "disagree": 0}, "mean_difference": 0.0867, "mean_absolute_difference_as_percent_of_the_mean_size": 0.8, "mean_absolute_difference_in_changes_between_members_as_percent_of_their_mean_size": 1.1}}}, {"quantity": "the threshold at 0 K of dissociative attachment, with the electron on what remains, in eV", "methods_and_checks": ["A threshold is the least energy that an electron has to bring for the parts at rest, with no barrier or resonance calculated, and a negative one means that the step gives out energy. Single points in PySCF, in a triple-zeta basis with diffuse functions (quadruple zeta for CCSD(T)), on ωB97X-D3(BJ) structures, with a shared spin–orbit shift and, unless the value is vertical, zero-point energy. A member may never have been made. Each ion has the lowest form that any start reached. Other isomers weren't searched for, and may lie lower. Thresholds of attachment aren't checked against measurements."], "members": [{"member": "e⁻ + CH3I → CH3⁻ + I (X = H)", "ωB97M-V": 2.26, "PBE0-D3(BJ)": 2.45, "r²SCAN-D4": 2.35, "B2GP-PLYP-D3(BJ)": 2.33, "CCSD(T)": 2.26}, {"member": "e⁻ + CF3I → CF3⁻ + I (X = F)", "ωB97M-V": 0.43, "PBE0-D3(BJ)": 0.72, "r²SCAN-D4": 0.68, "B2GP-PLYP-D3(BJ)": 0.51, "CCSD(T)": 0.48}, {"member": "e⁻ + CBr3I → CBr3⁻ + I (X = Br)", "ωB97M-V": -0.68, "PBE0-D3(BJ)": -0.6, "r²SCAN-D4": -0.83, "B2GP-PLYP-D3(BJ)": -0.57, "CCSD(T)": -0.74}], "agreement": {"margin": 0.05, "all methods": {"on_each_member's_sign": {"agree": 3, "disagree": 0}, "on_each_pair's_order": {"agree": 3, "disagree": 0}}, "PBE0-D3(BJ) against ωB97M-V": {"on_each_member's_sign": {"agree": 3, "disagree": 0}, "on_each_pair's_order": {"agree": 3, "disagree": 0}, "mean_difference": 0.187, "mean_absolute_difference_as_percent_of_the_mean_size": 16.6, "mean_absolute_difference_in_changes_between_members_as_percent_of_their_mean_size": 7.1}, "r²SCAN-D4 against ωB97M-V": {"on_each_member's_sign": {"agree": 3, "disagree": 0}, "on_each_pair's_order": {"agree": 3, "disagree": 0}, "mean_difference": 0.0633, "mean_absolute_difference_as_percent_of_the_mean_size": 14.5, "mean_absolute_difference_in_changes_between_members_as_percent_of_their_mean_size": 13.6}, "B2GP-PLYP-D3(BJ) against ωB97M-V": {"on_each_member's_sign": {"agree": 3, "disagree": 0}, "on_each_pair's_order": {"agree": 3, "disagree": 0}, "mean_difference": 0.0867, "mean_absolute_difference_as_percent_of_the_mean_size": 7.7, "mean_absolute_difference_in_changes_between_members_as_percent_of_their_mean_size": 1.4}, "CCSD(T) against ωB97M-V": {"on_each_member's_sign": {"agree": 3, "disagree": 0}, "on_each_pair's_order": {"agree": 3, "disagree": 0}, "mean_difference": -0.00333, "mean_absolute_difference_as_percent_of_the_mean_size": 3.3, "mean_absolute_difference_in_changes_between_members_as_percent_of_their_mean_size": 3.7}}}]}